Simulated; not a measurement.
{"formula": "BeTe", "space_group": "F-43m", "property": "the electronic and static permittivities, Born charges and optical vibrations at Γ", "method": {"name": "the dielectric response, starting from the crystal as relaxed in HSE06+D3", "program": "our DFT code", "run_in": "HSE06+D3", "as_run": ["Our DFT code calculated the response to a field and the vibrations at Γ by perturbation theory in HSE06+D3, for the relaxed crystal."], "by_quantity": ["birefringence: HSE06+D3, of the electrons alone, at long wavelengths; in size", "refractive index: HSE06+D3, of the electrons alone, at long wavelengths"], "in_general": "Perturbation theory gives the electronic permittivity and, except in most magnets, the Born charges. Where it can't take the ground state's functional, another stands in. Harmonic vibrations give the ions' part. Against measurements, r²SCAN's electronic permittivity was typically 5% off (HSE06's 2%), at worst 31% high or 66% low, and the top frequency 3%. Across 120 crystals, r²SCAN's static permittivity was typically 4% off below 20, and 21% above. Our DFT code gives the electrons' response and force constants. A repeat uses VASP. Our own scripts take slopes where runs give only forces or Berry phases, impose symmetry and sum rules, find the modes, and apply Gonze and Lee's formulas."}, "notes": ["Our DFT code calculated the response to a field and the vibrations at Γ by perturbation theory in HSE06+D3, for the relaxed crystal."], "structure": {"cell": {"a": 5.542}, "sites": [["Be", "4a", 0, 0, 0], ["Te", "4c", 0.25, 0.25, 0.25]], "relaxed_in": "HSE06+D3", "starting_structure": "a calculated one from the Materials Project"}, "values": {"electronic_permittivity": 6.91, "static_permittivity": 7.8, "refractive_index": 2.628, "birefringence": 0, "lowest_optical_vibration_at_Γ_in_cm⁻¹": 504, "highest_vibration_at_Γ_without_the_longitudinal_shift_in_cm⁻¹": 504, "highest_vibration_at_Γ_with_the_longitudinal_shift_in_cm⁻¹": 535}, "notes_on_the_results": {"notes": ["Electronic permittivity ε∞, with the ions held: 6.91. Well below the gap and above the vibrations, the mean gives a refractive index of 2.628.", "Born charges in e, as means over directions: Be +1.29, Te −1.29.", "Static permittivity, with the ions free and the cell held: 7.81. The ions' part comes from the vibration at 504 cm⁻¹, whose kinetic energy is 93% Be.", "Optical vibrations at Γ, without the longitudinal shift, in cm⁻¹: 504* (×3). Those marked * are infrared-active. With the field that a long polar wave brings, the highest frequency in any direction is 535 cm⁻¹."]}, "run_times": {"this_calculation": ["Our DFT code, HSE06+D3 DFPT Γ-point phonons with their ground state (2 atoms, 6×6×6 k-mesh): 14 s on 16 vCPUs (AMD EPYC).", "Our DFT code, HSE06 single point (2 atoms, 4×4×4 k-mesh): 2 s on 16 vCPUs (Intel Xeon).", "Our DFT code, HSE06 DFPT permittivity and Born charges with their ground state (2 atoms, 4×4×4 k-mesh, 6×6×6 k-mesh for the field's response in a reduced basis, 3×3×3 k-mesh for the exact exchange in that response): 19 s on 16 vCPUs (Intel Xeon).", "Together these used 9.3 vCPU-minutes."]}}